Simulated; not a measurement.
{"formula": "Ag2HgGeS4", "space_group": "Pc", "property": "point defect", "of": {"defect": "Al on Ge's site"}, "method": {"name": "HSE06 supercell at one k-point, with the atoms held where r²SCAN left them after a search in PBEsol, and corrected for its size", "program": "VASP 6.6.1, with our DFT code for the band gap and the permittivities, and pydefect 0.10.1 for the correction", "known_error": "Only two deep acceptors' levels were checked, which were 0.06 and 0.13 eV deeper than measured."}, "notes": ["Charges from +1 to −1 were calculated, in a supercell of 48 atoms whose images lie 9.6 Å apart. There, at one mean-value k-point, away from Γ, VASP relaxed eight defect structures with PBEsol, and then, with r²SCAN, the best at each charge that the defect held. A relaxation stops, often at its first step in the second functional, once it is predicted to gain under 4 meV more in the first or 8 meV in the second, and that gain is counted. One that runs out of steps may have up to 50 meV left. The size correction (after Kumagai and Oba) uses a static permittivity of 12.0 to 13.4 by axis.", "This Al has no valence electron left to give once the defect's charge is −1, so at +1 the further holes are on the host's atoms, some of which may have formed a new bond. Only the nearest neighbours are listed, so longer bonds may be left out.", "The remaining notes are on the crystal's structure and ground state.", "r²SCAN puts Cu's and Ag's filled d levels too high, so such a compound's gap is typically 0.6 to 1.1 eV too narrow, and can close."], "caution": "Some of these results are doubtful; see the notes after them.", "structure": {"cell": {"a": 6.661, "b": 6.928, "c": 10.405, "beta": 129.46}, "sites": [["Ag", "2a", 0, 0.1512, 0], ["Ag", "2a", 0.2283, 0.317, 0.7537], ["Hg", "2a", 0.7211, 0.3116, 0.2383], ["Ge", "2a", 0.491, 0.1822, 0.4975], ["S", "2a", 0.1596, 0.1835, 0.5001], ["S", "2a", 0.3676, 0.3322, 0.267], ["S", "2a", 0.6081, 0.1179, 0.9922], ["S", "2a", 0.8278, 0.3295, 0.7285]], "relaxed_in": "r²SCAN", "starting_structure": "a calculated one from the Materials Project"}, "values": {"host_band_gap_eV": 1.54, "stable_charges": [1, 0, -1], "transition_levels": [{"charges": "+1/0", "above_valence_band_eV": 0.04, "below_conduction_band_eV": 1.5}, {"charges": "0/-1", "above_valence_band_eV": 0.06, "below_conduction_band_eV": 1.48, "kind": "shallow acceptor"}]}, "ground_state": {"method": "r²SCAN", "program": "our DFT code", "energy_above_hull_meV_per_atom": 0, "magnetic_order": "none"}, "notes_on_the_results": {"notes": ["VASP then ran HSE06 on three of the defect's structures and on the perfect cell, with the atoms held. Those are the states that were stable in r²SCAN or might become so, and the hybrid hasn't tested any other charge. The valence-band top is the perfect cell's highest level, moved by r²SCAN's step from its k-point to the true top, and the gap of 1.5 eV is HSE06's by our DFT code. These values leave out spin–orbit coupling, which narrows the ground state's gap by 0.02 eV.", "As the Fermi level rises through the gap, the defect's charge goes from +1 to 0, then −1. (+1/0) lies 0.04 eV above the valence-band top and 1.50 eV below the conduction-band bottom. (0/−1) is shallow: no deeper state of its hole was found, and a hydrogen-like model with a calculated band mass of 0.66 free-electron masses binds it by roughly 0.055 eV.", "Counting from the valence-band top, the study from r²SCAN's energies, in the same gap, has (0/−1) shallow, about 0.055 eV from the valence-band top by a hydrogen-like model.", "At a charge of −1, it has 4 S at 2.24 Å, where Ge had 4 S at 2.23 Å. At a charge of +1, it has 4 S at 2.18 to 2.32 Å, where Ge had 4 S at 2.23 Å, and lies 0.4 Å off the site, and one S atom has moved 1.2 Å off its site.", "In HSE06 some of the charge is in a band at a charge of 0, so that state is left out.", "These further numbers aren't settled. A state at a charge of 0 isn't counted, since some of the charge is in a band. If it is counted, then by HSE06's own states, at +1, 0 and −1, (0/−1) lies 0.16 eV above the valence-band top. The energy of so spread a hole depends on the cell. At its one k-point, the perfect crystal's highest filled level lies 0.15 eV below the valence-band top, and the hole gains up to 0.12 eV by exchange with itself.", "A shallow level's depth isn't the hybrid's own, since the model takes its mass and permittivity from the study in r²SCAN. The level (+1/0) lies so near the valence-band top that the charge +1 may not be stable."]}, "run_times": {"this_property": ["Our DFT code, HSE06 single point with band energies (16 atoms, 54 k-points, bands at 1 k-point): 2.2 min on 32 vCPUs (AMD EPYC).", "Our DFT code, r²SCAN single point with band energies (16 atoms, 54 k-points, bands at 4 k-points): 20 s on 4 vCPUs (AMD EPYC 9R45).", "Our DFT code, r²SCAN DFPT Γ-point phonons, permittivity and Born charges with their ground state (16 atoms, 72 k-points, 294-point k-mesh for the density and further k-points of its own for the field's response): 9.4 min on 16 vCPUs (Intel Xeon).", "pydefect, finite-size charge corrections, 9 runs: 2 to 3 s each on 4 vCPUs (AMD EPYC), summing to 19 s.", "Its runs, timed or not, include those on the perfect crystal, and the semilocal search for the defect's structures."]}}